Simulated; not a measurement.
{"formula": "Ni3N", "space_group": "P6_322", "property": "surface energy and work function", "of": {"face": "(1 1 -2 1)", "terminations": ["N, with 3 Ni at 0.84 Å beneath it as cut", "3 Ni, with N at 0.17 Å beneath it as cut"]}, "method": {"name": "r²SCAN on a slab", "program": "dft", "known_error": "In our r²SCAN tests, work functions were 0.2 eV too low on average and up to 0.7 (37 faces of 16 crystals), and five elements' mean surface energies within 21% of measurement; compounds' are untested."}, "notes": ["The slab has no spin, so any moment that Ni would take up at the face is left out.", "The surface stress is rough: in our test on one face of a metal, it went from 0.8 to 1.9 N/m with the mesh and the thickness.", "The cut breaks 55.0 Ni–Ni (2.60 to 2.66 Å) and 13.1 Ni–N (1.86 Å) bonds per nm², for the two new faces together.", "The slab's two sides differ, so its energy and stress are their means, and any pair of numbers is in the order of the terminations.", "The slab is bare and stoichiometric. A learned potential (PET-OMat) chose its cut and starting positions, from which r²SCAN relaxed it, with its middle held. A reconstruction may have been missed, and no other thickness was tried."], "values": {"mean_surface_energy_J_per_m2": 1.73, "work_function_eV": [5.23, 5.0], "mean_tensile_surface_stress_averaged_over_directions_N_per_m": 2.3, "outer_atoms_move_out_from_slab_middle_A": [{"N": -0.19}, {"Ni": -0.15}]}, "structure": {"cell": {"a": 4.573, "c": 4.238}, "sites": [["Ni", "6g", 0.329, 0, 0], ["N", "2c", "1/3", "2/3", 0.25]], "relaxed_in": "r²SCAN", "starting_structure": "a calculated one from the Materials Project", "slab": {"atoms": 48, "thickness_A": 12.1, "surface_cell": {"a": 6.24, "b": 6.24, "gamma": 78.9}}}, "ground_state": {"method": "r²SCAN", "program": "dft", "energy_above_hull_meV_per_atom": 31, "magnetic_order": "none"}, "notes_on_the_results": {"notes": ["Another cut of this face gives 1.73 J/m²."]}, "run_times": {"this_property": ["The learned potential PET-OMat, first guess at the structure, which DFT may not use (8 atoms): 8 s on 4 vCPUs (AMD EPYC).", "The learned potential PET-OMat, screening and relaxations of candidate slabs, 3 runs (at most 112 atoms): from 45 s (1 face) to 4.0 min (12 faces) on 16 vCPUs (AMD EPYC), summing to 5.8 min.", "r²SCAN relaxation in a fixed cell, 5 runs (cell with vacuum): from 2.0 min (24 atoms, 64 k-points, 5 steps) to 88 min (96 atoms, 20 k-points, 4 steps) on 16 vCPUs, summing to 2.1 h.", "r²SCAN single point, 7 runs: from 54 s (24 atoms, 144 k-points, cell with vacuum) to 14 min (96 atoms, 42 k-points, cell with vacuum) on 16 vCPUs, summing to 32 min.", "r²SCAN single point, 3 runs (8 atoms): from 19 s (2,304 k-points) to 1.8 min (2,673 k-points) on 4 vCPUs (AMD EPYC), summing to 3.6 min.", "Together these used 43 vCPU-hours.", "These runs were for 5 cuts of its faces together."]}}